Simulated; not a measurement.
{"formula": "NaBa3RuO6", "space_group": "R-3c", "property": "lattice thermal conductivity", "of": {"temperature_K": 600}, "method": {"name": "the phonons' Boltzmann equation with three-phonon, four-phonon and isotope scattering but none by spins, and wave-like tunnelling between branches, on forces from r²SCAN", "program": "The DFT code, phono3py 4.13 and FourPhonon 1.3, with our own scripts for the force constants", "known_error": "In our test of r²SCAN near 300 K on 7 crystals with such strongly damped phonons, it was typically a factor of 1.4 from the measured value, and mostly too low. None of those was a metal or a magnet, or held hydrogen."}, "notes": ["The conductivity is a mean over directions, for the perfect lattice as it is at 0 K, whether or not that survives to this temperature.", "The force constants were fitted to the forces in 64 randomly displaced supercells, with Born charges found by perturbation theory with PBEsol+U, on the crystal as relaxed in that, with a U of 3.5 eV on Ru.", "The forces are those of the antiferromagnetic state that was calculated, at 0 K. Heat that the spins carry is left out, and so is their scattering of phonons. That scattering would lower the lattice's part, above all where the spins are disordered. In our test at 300 K, MnF₂, MnO and MnTe, and NiO and Fe₂O₃ with a U, came out at 0.7 to 1.4 times their measured conductivities, but Cr₂O₃ at 3.4 times.", "The strongest bonds set the cubic forces' share, which says little of a loosely held atom.", "The carriers' medians are weighted by the heat that each mode carries, and that of the free path needn't be the product of the other two. These medians follow whichever modes still carry the heat, so more scattering can raise them.", "Branches are counted from the lowest at each wavevector.", "The phonons' mesh has 375 wavevectors, and a listed mode's share of the heat is that of all its equivalent wavevectors together. The modes nearest Γ also stand for the longer waves that the mesh misses, so their shares, and those of the lowest frequencies, depend on the mesh.", "Tunnelling between branches is in the conductivity, and is left out of the shares of the heat and of the medians.", "The heat capacity and the diffusivity too are the vibrations' alone.", "Wavevectors q are in the reciprocal axes of the conventional cell.", "The remaining notes are on the crystal's structure and ground state.", "r²SCAN can choose the wrong magnetic order, or give one to a crystal that really has none."], "caution": "Some of these results are doubtful; see the notes after them.", "values": {"conductivity_W_per_m_K": 2.1, "conductivity_by_axis_W_per_m_K": {"a": 2.1, "b": 2.1, "c": 2.3}, "isotopically_pure_conductivity_W_per_m_K": 2.1, "conductivity_in_100_nm_grains_W_per_m_K": 1.7, "conductivity_by_axis_within_one_100_nm_grain_W_per_m_K": {"a": 1.6, "b": 1.6, "c": 1.8}, "frequency_below_which_heat_is_carried_in_100_nm_grains_cm-1": {"50%": 56, "90%": 169}, "percent_of_heat_by_the_lowest_three_branches_in_100_nm_grains": 69, "lattice_thermal_diffusivity_mm2_per_s": 0.87, "isochoric_heat_capacity_MJ_per_m3_K": 2.47, "heat_carriers": {"median_free_path_nm": 18, "median_speed_km_per_s": 2.6, "median_lifetime_ps": 6.2, "percent_of_heat_capacity_that_carries_half_the_heat": 0.58}, "frequency_below_which_heat_is_carried_cm-1": {"50%": 47, "90%": 146}, "percent_of_heat_by_frequency_cm-1": {"0 to 50": 54, "50 to 100": 27, "100 to 150": 9, "150 to 200": 3, "200 to 250": 1, "250 to 300": 0, "300 to 350": 0, "over 350": 5}, "percent_of_heat_by_branch": {"1": 20, "2": 27, "3": 29, "4": 2, "5": 1, "6": 0, "7 to 66": 21}, "modes_that_carry_the_most_heat": [{"branch": 3, "at": "q = (1/5, 0, 0)", "equivalent_wavevectors": 6, "frequency_cm-1": 39, "speed_km_per_s": 5.1, "lifetime_ps": 14, "percent_of_heat": 7.4}, {"branch": 3, "at": "q = (0, 0, 1/5)", "equivalent_wavevectors": 2, "frequency_cm-1": 28, "speed_km_per_s": 4.8, "lifetime_ps": 44, "percent_of_heat": 5.2}, {"branch": 2, "at": "q = (1/5, 0, 0)", "equivalent_wavevectors": 6, "frequency_cm-1": 21, "speed_km_per_s": 2.8, "lifetime_ps": 32, "percent_of_heat": 4.9}, {"branch": 2, "at": "q = (1/5, 0, 1/5)", "equivalent_wavevectors": 6, "frequency_cm-1": 27, "speed_km_per_s": 2.8, "lifetime_ps": 27, "percent_of_heat": 3.5}, {"branch": 3, "at": "q = (0, 1/5, 1/5)", "equivalent_wavevectors": 6, "frequency_cm-1": 47, "speed_km_per_s": 4.7, "lifetime_ps": 9.4, "percent_of_heat": 3.5}, {"branch": 2, "at": "q = (0, 1/5, 1/5)", "equivalent_wavevectors": 6, "frequency_cm-1": 27, "speed_km_per_s": 2.8, "lifetime_ps": 26, "percent_of_heat": 3.3}, {"branch": 3, "at": "q = (1/5, 0, 1/5)", "equivalent_wavevectors": 6, "frequency_cm-1": 46, "speed_km_per_s": 4.6, "lifetime_ps": 9.1, "percent_of_heat": 3.2}, {"branch": 1, "at": "q = (1/5, 0, 0)", "equivalent_wavevectors": 6, "frequency_cm-1": 20, "speed_km_per_s": 2.6, "lifetime_ps": 16, "percent_of_heat": 2.2}], "heat_capacity_weighted_anharmonic_linewidth_percent_of_frequency": 4.9, "cubic_forces_at_classical_thermal_displacements_percent_of_harmonic": 25, "four_phonon_percent_of_heat_carrying_phonons_scattering": 8, "tunnelling_percent_of_conductivity": 16}, "structure": {"cell": {"a": 10.145, "c": 11.867}, "sites": [["Na", "6a", 0, 0, 0.25], ["Ba", "18e", 0.3565, 0, 0.25], ["Ru", "6b", 0, 0, 0], ["O", "36f", 0.0173, 0.1664, 0.4017]], "relaxed_in": "r²SCAN", "starting_structure": "a measured one from the Crystallography Open Database"}, "ground_state": {"method": "r²SCAN", "program": "dft", "energy_above_hull_meV_per_atom": 0, "magnetic_order": "antiferromagnetic"}, "notes_on_the_results": {"notes": ["The conductivity would be 7% higher without four-phonon scattering, and unchanged in the relaxation-time approximation.", "Our own correction for the longest sound waves, which phono3py's mesh samples poorly, gives 13% of the conductivity.", "The grains' walls are taken to scatter every phonon. The conductivity in grains includes 0.34 W/(m K) of tunnelling, which was calculated again with the walls' scattering added to the modes' widths. The values by axis within one grain include tunnelling.", "Tunnelling isn't calculated again for the mean values without four-phonon scattering and with one isotope of each element, but is held at 0.34 W/(m K).", "By the fitted force constants, the lowest optical mode at Γ is 82 cm⁻¹, with 98% of its kinetic energy on Ba; and the lowest mode of the waves that double the cell, at q = (1/2, 0, 1/2), is 61 cm⁻¹, with 81% of its kinetic energy on Ba. A mode can be low because its atoms are heavy, so these shares needn't show which atom is held most loosely.", "At 600 K its phonons are strongly damped. Heat then also shifts their frequencies, which is left out, and can change the value by a third or more.", "A separate calculation of its harmonic spectrum, by frozen waves, found no imaginary mode at its own wavevectors.", "The remaining notes are on the crystal's structure and ground state.", "Without a U, the gap in r²SCAN of a compound with moments on an open d shell can be several times too narrow.", "The ground state leaves out spin–orbit coupling, which is strong on Ru, and can change or remove the moments, and with them the order and any gap."]}, "run_times": {"this_property": ["Drawing of randomly displaced supercells: 3 s on 4 vCPUs (Intel Xeon).", "r²SCAN single point, 68 runs (spin-polarised): from 19 s (66 atoms, 6 k-points) to 1.9 min (110 atoms, 12 k-points) on 16 vCPUs (AMD EPYC), summing to 45 min.", "PBEsol+U single point (22 atoms, 32 k-points, spin-polarised): 14 s on 4 vCPUs (AMD EPYC).", "PBEsol+U single point (22 atoms, 112 k-points, spin-polarised): 12 s on 16 vCPUs (AMD EPYC).", "PBEsol+U relaxation (22 atoms, 32 k-points, spin-polarised, 5 steps): 10 s on 16 vCPUs (AMD EPYC).", "PBEsol+U single point with band energies, 3 runs (22 atoms, 112 k-points, spin-polarised): from 13 s (bands at 15 k-points) to 25 s (bands at 53 k-points) on 16 vCPUs (AMD EPYC), summing to 57 s.", "PBEsol+U DFPT permittivity and Born charges with their ground state (22 atoms, 54 k-points, further k-points of its own for the field's response, spin-polarised): 50 s on 16 vCPUs (AMD EPYC).", "phono3py and FourPhonon, phonon Boltzmann transport with three-phonon scattering and randomly sampled four-phonon processes, after a fit of force constants to given forces (22 atoms, 375 three-phonon q-points): 5.8 min on 16 vCPUs (AMD EPYC).", "Together these used 14 vCPU-hours."]}}